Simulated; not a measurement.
{"formula": "Zn3InAlSe6", "space_group": "R3", "property": "infrared spectrum", "method": {"name": "r²SCAN+rVV10, from the harmonic vibrations at Γ and the Born charges, with the response to a field in r²SCAN", "program": "dft", "known_error": "In our tests of r²SCAN on 200 measured infrared and Raman lines of 41 crystals, half of the frequencies were within 1.6% and nine in ten within 7%, soft ones worst, but no intensity was compared with a measurement."}, "notes": ["By symmetry, the optical modes are 10A + 10E, seen in both Raman and infrared spectra.", "Only a few kinds of bond are examined in naming a mode's motion, so it may also stretch others.", "The lines are at their harmonic, transverse frequencies. Stability away from Γ wasn't calculated. Intensities are areas, averaged over directions and for a mole of the formula as it's written. A relative one has the largest as 100. Brackets give the direction of the field that is absorbed. Only the main shares of the kinetic energy are given.", "The remaining notes are on the crystal's structure and ground state.", "The gap in r²SCAN+rVV10 is typically 20 to 30% too narrow, by our tests."], "values": {"infrared_active_lines": 20, "strongest_line_cm-1": 363, "its_intensity_km_per_mol": 593, "total_intensity_km_per_mol": 2284, "highest_polar_longitudinal_frequency_cm-1": 377, "lines": [{"frequency_cm-1": 52, "symmetry": "E (⊥ c)", "relative_intensity": 0, "raman_active": true, "kinetic_energy": "Se 50%, Zn 24%, In 23%"}, {"frequency_cm-1": 68, "symmetry": "E (⊥ c)", "relative_intensity": 2, "raman_active": true, "kinetic_energy": "Se 49%, Zn 46%"}, {"frequency_cm-1": 68, "symmetry": "A (∥ c)", "relative_intensity": 2, "raman_active": true, "kinetic_energy": "Se 46%, In 37%, Zn 15%"}, {"frequency_cm-1": 84, "symmetry": "A (∥ c)", "relative_intensity": 1, "raman_active": true, "kinetic_energy": "Se 67%, Zn 25%"}, {"frequency_cm-1": 91, "symmetry": "E (⊥ c)", "relative_intensity": 2, "raman_active": true, "kinetic_energy": "Zn 65%, Se 32%"}, {"frequency_cm-1": 109, "symmetry": "E (⊥ c)", "relative_intensity": 4, "raman_active": true, "kinetic_energy": "Se 66%, In 18%"}, {"frequency_cm-1": 133, "symmetry": "A (∥ c)", "relative_intensity": 3, "raman_active": true, "kinetic_energy": "Se 79%, Zn 20%"}, {"frequency_cm-1": 156, "symmetry": "A (∥ c)", "relative_intensity": 0, "raman_active": true, "kinetic_energy": "Zn 75%, Se 16%", "motion": "stretches Zn–Se"}, {"frequency_cm-1": 171, "symmetry": "E (⊥ c)", "relative_intensity": 12, "raman_active": true, "kinetic_energy": "Se 82%, Zn 16%", "motion": "stretches Zn–Se"}, {"frequency_cm-1": 177, "symmetry": "A (∥ c)", "relative_intensity": 23, "raman_active": true, "kinetic_energy": "Zn 51%, Se 47%", "motion": "stretches Zn–Se"}, {"frequency_cm-1": 184, "symmetry": "E (⊥ c)", "relative_intensity": 63, "raman_active": true, "kinetic_energy": "Se 68%, Zn 30%", "motion": "stretches Zn–Se"}, {"frequency_cm-1": 195, "symmetry": "E (⊥ c)", "relative_intensity": 11, "raman_active": true, "kinetic_energy": "Se 62%, Zn 37%", "motion": "stretches Zn–Se"}, {"frequency_cm-1": 196, "symmetry": "A (∥ c)", "relative_intensity": 25, "raman_active": true, "kinetic_energy": "Se 79%"}, {"frequency_cm-1": 202, "symmetry": "A (∥ c)", "relative_intensity": 1, "raman_active": true, "kinetic_energy": "Se 94%"}, {"frequency_cm-1": 216, "symmetry": "E (⊥ c)", "relative_intensity": 29, "raman_active": true, "kinetic_energy": "Se 65%, In 34%"}, {"frequency_cm-1": 218, "symmetry": "A (∥ c)", "relative_intensity": 14, "raman_active": true, "kinetic_energy": "Se 69%, In 28%"}, {"frequency_cm-1": 239, "symmetry": "A (∥ c)", "relative_intensity": 13, "raman_active": true, "kinetic_energy": "Zn 68%, Se 31%", "motion": "stretches Zn–Se"}, {"frequency_cm-1": 243, "symmetry": "E (⊥ c)", "relative_intensity": 25, "raman_active": true, "kinetic_energy": "Se 50%, Zn 50%", "motion": "stretches Zn–Se"}, {"frequency_cm-1": 326, "symmetry": "A (∥ c)", "relative_intensity": 54, "raman_active": true, "kinetic_energy": "Al 84%", "motion": "stretches Al–Se"}, {"frequency_cm-1": 363, "symmetry": "E (⊥ c)", "relative_intensity": 100, "raman_active": true, "kinetic_energy": "Al 83%, Se 17%", "motion": "stretches Al–Se"}]}, "structure": {"cell": {"a": 6.89, "c": 19.522}, "sites": [["Zn", "9b", 0.0061, 0.3109, 0], ["In", "3a", 0, 0, 0.5004], ["Al", "3a", 0, 0, 0.1647], ["Se", "3a", 0, 0, 0.2904], ["Se", "3a", 0, 0, 0.6331], ["Se", "3a", 0, 0, 0.9451], ["Se", "9b", 0.0075, 0.3601, 0.4586]], "relaxed_in": "r²SCAN+rVV10", "starting_structure": "a calculated one, made by putting other elements into a structure from the Materials Project or the Crystallography Open Database and relaxing it with the learned potential PET-OMat"}, "ground_state": {"method": "r²SCAN+rVV10", "program": "dft", "energy_above_hull_meV_per_atom": 20, "magnetic_order": "none"}, "notes_on_the_results": {"notes": ["The Born charges, as means over directions and each element's atoms, are 2.00 for Zn, 2.77 for In, 2.49 for Al and −1.88 for Se. A line's dipole needn't follow from the mean Born charges, since their principal values run from −2.37 to −0.93 for Se."]}, "run_times": {"this_property": ["r²SCAN+rVV10 finite-difference Γ-point phonons with their ground state (11 atoms, 4×4×4 k-mesh): 7.0 min on 16 vCPUs (Intel Xeon).", "r²SCAN DFPT permittivity and Born charges with their ground state (11 atoms, 4×4×4 k-mesh, 6×6×6 k-mesh for the density and further k-points of its own for the field's response): 3.4 min on 4 vCPUs (Intel Xeon 6975P-C).", "Together these used 2.1 vCPU-hours."]}}